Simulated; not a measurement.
{"subject": "A step of wet etching: the Si–Ge bond of SiH–Ge at a corner of a ten-atom cage cut from silicon and capped with H, as on a (111) face, with Si elsewhere, attacked in water by water, with 3 further water molecules", "context": "The cluster is a free molecule that stands for one site of SiGe, with no lattice to hold it. The etchant is met in rinses and every aqueous bath. Clusters and etchants are crossed systematically, so this needn't be a workable etch, and one step's rate isn't a film's etch rate.", "cluster_smiles": "[SiH2]1[SiH]2[SiH2][SiH]3[SiH2][SiH]1[SiH2][SiH:1]([SiH2]2)[GeH2:2]3", "etchant_smiles": "[OH2:3]", "numbered_atoms": "1 is the centre, 2 leaves it, and 3 or an atom like it attacks. Protons on N, O, S and halogens are free to move, so the names are of the starting forms.", "total_charge": 0, "method": {"search": "A learned potential (OrbMol-v2), with a correction for the solvent that we fitted to DFT, searched at random for the complexes, intermediates and saddles, with protons passing directly or by way of the other molecules. It kept only paths on which the named etchant breaks the named bond, though a water may bind the centre too, and which leave the cluster's other bonds whole. So an attack by another of the molecules, on another bond or on a capping group may be faster. Most of that search ran on a quicker network that we taught to copy the potential, which then refined the lowest. All structures are closed shells, so no path by way of radicals, or of the solid's own electrons and holes, was searched.", "structures_and_vibrations": "B3LYP-D4 in PySCF, in a C-PCM continuum of water with SMD's radii (but at least 2 Å for metals), then converged the lowest candidates, followed each saddle downhill to both its ends by relaxations in short steps, and gave the vibrations, by differences of its forces. Its basis is def2-SVP on H to F, and def2-TZVP on heavier atoms without the main groups' f functions, with diffuse functions on N, chalcogens and halogens. Every structure, vibration and energy here is from DFT or beyond. ", "energies": "Final energies are single points by PySCF, in the def2-TZVPD basis with density fitting, in SMD's continuum of water at 25 °C, with SMD18's radii for Br and I and at least 2 Å for each metal. Elements past Kr have def2's scalar-relativistic core potentials, and there is no other relativity, no spin–orbit coupling and no counterpoise correction. The second continuum is C-PCM, with 1.2 times the van der Waals radii (1.32 Å for H, and at least 2.4 Å for metals) and no surface tensions. The values in a vacuum are on the same structures. There most ions with two or more negative charges don't bind their last electrons, which only the basis holds in.", "charges_and_bond_orders": "Charges, Wiberg's bond orders (both in intrinsic atomic orbitals) and frontier levels are ωB97M-V's in SMD. Atoms are numbered by their lines in that point's own structure, and angles are in degrees.", "free_energies": "A free energy adds to each method's energy the zero-point and thermal terms of a rigid rotor and harmonic oscillator, with Grimme's free-rotor entropy for soft modes, at 1 mol/L. Each state is the lowest arrangement that was found for it, with no symmetry number or entropy of conformers, so values are for one bond. Changes of conformer and of hydrogen bonds, the moves of protons away from an intermediate's centre or within the reactants' and products' complexes, and a metal's uptake of water are all taken to be fast.", "barriers_and_rates": "The barrier is the largest rise in free energy along the path, from the separate reactants, their complex, or any intermediate that is reached before that rise's top. B3LYP-D4, with estimated thermal terms, judges which minima off the path are so reached. But where such a minimum seemed deep enough to raise the barrier, and its way in lay within about 30 kJ/mol of that top, ωB97M-V at 25 °C settles it for all methods. Every method's barrier is along the path that is lowest by ωB97M-V, which needn't be its own lowest. Rates are Eyring's, with no tunnelling or recrossing. The continuum is that of pure water at 25 °C at every temperature, which is a rough stand-in for a hot or concentrated bath, and its own entropy is counted in the energy. Bringing molecules together costs a gas's entropy here, so a barrier from the separate reactants probably grows too fast with temperature, by roughly 15 kJ/mol in 100 K, and these rates give no reliable activation energy."}, "known_errors": "These calculations missed their check against measurements, in every method. On 31 measured rates of molecules in water, ωB97M-V's barriers are 13 kJ/mol (17%) off on average, which is over a hundredfold in rate. It orders 49 of 53 clearly different pairs of molecules' rates rightly, but its differences are about as far off as the measured ones are large. Against 19 etch rates of Si, Ge and their compounds, each taken as one site's barrier, it's 27 kJ/mol (30%) off, and orders only 16 of 21 clear pairs rightly, so it doesn't predict selectivities. Its 22 activation energies are 30 kJ/mol (51%) too low on average. No molecule tested an oxidation, fluoride's attack on Si, or any bond of Si or Ge but Si–O, and nothing tested HfO₂, ZrO₂, a low-k film or any III–V compound but AlN. For bonds of Ge, ωB97M-V rightly makes SiGe slower than Si in TMAH, but with a barrier 40 kJ/mol (46%) too high. That of Ge in H₂O₂ is 57 (83%) too high, which wrongly makes it slower than Si there, though it really etches far faster. In our own tests, three new searches in place of the one, with an earlier and less thorough way of following them up, moved 102 barriers by 4 kJ/mol (6%) on average, 13 of them by over 10, and by at most 26. Converging and vibrating the structures again in a triple-zeta basis on every atom moved 21 smaller cases' barriers by 1.2 kJ/mol (1.4%) on average, and by at most 4. The forces leave out the grid's response. Adding it, on a finer grid, moved 34 structures' free energies by 0.3 kJ/mol on average (0.4% of a typical barrier), and by at most 3.", "separate_reactants": {"about": "The zero of every level is the cluster alone at 1 mol/L, and the etchant together with its waters at 13.8 mol/L, which is pure water's 55.3 shared among such clusters, each in the continuum.", "cluster": {"centre": "Si8", "centre's_charge": 0.07, "centre's_neighbours": [{"atoms": "Si8–Ge10", "group": "GeH₂(Si), which leaves", "length_ang": 2.396, "bond_order": 0.99, "charge": 0.1}, {"atoms": "Si8–Si7", "group": "SiH₂(Si)", "length_ang": 2.346, "bond_order": 0.99, "charge": 0.24, "angle_from_the_leaving_atom": 109}, {"atoms": "Si8–Si9", "group": "SiH₂(Si)", "length_ang": 2.346, "bond_order": 0.99, "charge": 0.24, "angle_from_the_leaving_atom": 109}, {"atoms": "Si8–H22", "group": "H", "length_ang": 1.492, "bond_order": 0.96, "charge": -0.08, "angle_from_the_leaving_atom": 110}], "highest_filled_eV": -9.347, "lowest_empty_eV": 0.428}, "etchant_with_its_waters": {"molecules": "4 H₂O", "highest_filled_eV": -11.552}}, "mechanism": "associative: the centre takes a new group, and the bond breaks afterwards", "lowest_path_found": [{"point": "the reactants' complex", "molecules": "GeSi₉H₁₆ + 4 H₂O", "free_energy_at_25_C_kJ_per_mol": {"ωB97M-V": 19.0, "PBE0-D3(BJ)": 16.7, "r²SCAN-D4": 18.9, "LC-ωPBE-D3(BJ)": 16.6, "ωB97M-V in C-PCM": 28.8}, "energy_without_thermal_terms_by_ωB97M-V_kJ_per_mol": -23.7, "centre": "Si8", "centre's_charge": 0.07, "centre's_neighbours": [{"atoms": "Si8–Ge10", "group": "GeH₂(Si), which leaves", "length_ang": 2.396, "bond_order": 0.99, "charge": 0.1}, {"atoms": "Si8–Si7", "group": "SiH₂(Si)", "length_ang": 2.347, "bond_order": 0.99, "charge": 0.24, "angle_from_the_leaving_atom": 109}, {"atoms": "Si8–Si9", "group": "SiH₂(Si)", "length_ang": 2.345, "bond_order": 0.99, "charge": 0.24, "angle_from_the_leaving_atom": 110}, {"atoms": "Si8–H26", "group": "H", "length_ang": 1.492, "bond_order": 0.96, "charge": -0.08, "angle_from_the_leaving_atom": 110}]}, {"point": "saddle 1", "what": "Between the two ends of its descents, Si8–O11 forms, H33 moves from O11 to O12 and H38 moves from O12 to O14.", "unstable_mode_per_cm": "509i", "that_mode_mostly_changes": ["O12–H38", "O14–H38"], "free_energy_at_25_C_kJ_per_mol": {"ωB97M-V": 103.9, "PBE0-D3(BJ)": 98.5, "r²SCAN-D4": 94.0, "LC-ωPBE-D3(BJ)": 116.7, "ωB97M-V in C-PCM": 115.7}, "energy_without_thermal_terms_by_ωB97M-V_kJ_per_mol": 59.0, "centre": "Si8", "centre's_charge": 0.53, "centre's_neighbours": [{"atoms": "Si8–Ge10", "group": "GeH₂(Si), which leaves", "length_ang": 2.911, "bond_order": 0.4, "charge": -0.26}, {"atoms": "Si8–Si7", "group": "SiH₂(Si)", "length_ang": 2.341, "bond_order": 0.98, "charge": 0.2, "angle_from_the_leaving_atom": 82}, {"atoms": "Si8–Si9", "group": "SiH₂(Si)", "length_ang": 2.342, "bond_order": 0.97, "charge": 0.2, "angle_from_the_leaving_atom": 82}, {"atoms": "Si8–O11", "group": "OH", "length_ang": 1.795, "bond_order": 0.5, "charge": -0.85, "hydrogen_bonds_accepted": 2, "angle_from_the_leaving_atom": 177}, {"atoms": "Si8–H26", "group": "H", "length_ang": 1.487, "bond_order": 0.91, "charge": -0.14, "angle_from_the_leaving_atom": 80}], "other_changing_bonds": [{"atoms": "O11–H33", "length_ang": 1.602, "bond_order": 0.16}, {"atoms": "O12–H38", "length_ang": 1.223, "bond_order": 0.41}, {"atoms": "O14–H38", "length_ang": 1.196, "bond_order": 0.43}]}, {"point": "intermediate 1", "what": "an adduct", "molecules": "GeSi₉H₁₇O⁻ + H₃O⁺ + 2 H₂O", "free_energy_at_25_C_kJ_per_mol": {"ωB97M-V": 91.8, "PBE0-D3(BJ)": 90.3, "r²SCAN-D4": 89.4, "LC-ωPBE-D3(BJ)": 106.2, "ωB97M-V in C-PCM": 102.7}, "energy_without_thermal_terms_by_ωB97M-V_kJ_per_mol": 50.2, "centre": "Si8", "centre's_charge": 0.55, "centre's_neighbours": [{"atoms": "Si8–Ge10", "group": "GeH₂(Si), which leaves", "length_ang": 2.926, "bond_order": 0.39, "charge": -0.27}, {"atoms": "Si8–Si7", "group": "SiH₂(Si)", "length_ang": 2.337, "bond_order": 0.97, "charge": 0.21, "angle_from_the_leaving_atom": 82}, {"atoms": "Si8–Si9", "group": "SiH₂(Si)", "length_ang": 2.34, "bond_order": 0.96, "charge": 0.19, "angle_from_the_leaving_atom": 81}, {"atoms": "Si8–O11", "group": "OH", "length_ang": 1.785, "bond_order": 0.51, "charge": -0.86, "hydrogen_bonds_accepted": 1, "angle_from_the_leaving_atom": 176}, {"atoms": "Si8–H26", "group": "H", "length_ang": 1.487, "bond_order": 0.91, "charge": -0.14, "angle_from_the_leaving_atom": 79}], "imaginary_modes_counted_as_real_per_cm": ["15i"]}, {"point": "held point 1", "what": "No lower saddle was found for this part, in which Si8–Ge10 breaks. In its place this is the structure relaxed with Si8–Ge10 held apart, from which DFT falls to the bonded side when it's let go.", "force_left_on_that_bond_eV_per_ang": 0.14, "free_energy_at_25_C_kJ_per_mol": {"ωB97M-V": 115.8, "PBE0-D3(BJ)": 124.9, "r²SCAN-D4": 119.5, "LC-ωPBE-D3(BJ)": 140.6, "ωB97M-V in C-PCM": 132.4}, "energy_without_thermal_terms_by_ωB97M-V_kJ_per_mol": 78.7, "centre": "Si8", "centre's_charge": 0.67, "centre's_neighbours": [{"atoms": "Si8–Ge10", "group": "GeH₂(Si), which leaves", "length_ang": 4.305, "bond_order": 0, "charge": -0.45}, {"atoms": "Si8–Si7", "group": "SiH₂(Si)", "length_ang": 2.352, "bond_order": 0.98, "charge": 0.21, "angle_from_the_leaving_atom": 68}, {"atoms": "Si8–Si9", "group": "SiH₂(Si)", "length_ang": 2.355, "bond_order": 0.97, "charge": 0.19, "angle_from_the_leaving_atom": 69}, {"atoms": "Si8–O11", "group": "OH", "length_ang": 1.703, "bond_order": 0.69, "charge": -0.85, "hydrogen_bonds_accepted": 1, "angle_from_the_leaving_atom": 162}, {"atoms": "Si8–H26", "group": "H", "length_ang": 1.492, "bond_order": 0.91, "charge": -0.14, "angle_from_the_leaving_atom": 90}], "other_imaginary_modes_counted_as_real_per_cm": ["6i"]}, {"point": "intermediate 2", "what": "an intermediate with the bond broken and a new group on the centre", "molecules": "GeSi₉H₁₇O⁻ + H₃O⁺ + 2 H₂O", "free_energy_at_25_C_kJ_per_mol": {"ωB97M-V": 107.0, "PBE0-D3(BJ)": 105.9, "r²SCAN-D4": 98.5, "LC-ωPBE-D3(BJ)": 127.6, "ωB97M-V in C-PCM": 119.6}, "energy_without_thermal_terms_by_ωB97M-V_kJ_per_mol": 65.8, "centre": "Si8", "centre's_charge": 0.68, "centre's_neighbours": [{"atoms": "Si8–Ge10", "group": "GeH₂(Si), which leaves", "length_ang": 4.135, "bond_order": 0, "charge": -0.38}, {"atoms": "Si8–Si7", "group": "SiH₂(Si)", "length_ang": 2.365, "bond_order": 0.96, "charge": 0.19, "angle_from_the_leaving_atom": 80}, {"atoms": "Si8–Si9", "group": "SiH₂(Si)", "length_ang": 2.361, "bond_order": 0.95, "charge": 0.17, "angle_from_the_leaving_atom": 95}, {"atoms": "Si8–O13", "group": "OH", "length_ang": 1.685, "bond_order": 0.72, "charge": -0.86, "hydrogen_bonds_accepted": 1, "angle_from_the_leaving_atom": 47}, {"atoms": "Si8–H26", "group": "H", "length_ang": 1.489, "bond_order": 0.93, "charge": -0.13, "angle_from_the_leaving_atom": 149}]}, {"point": "saddle 2", "what": "Between the two ends of its descents, H35 moves from O13 to Ge10 and H36 moves from O14 to O13.", "unstable_mode_per_cm": "860i", "that_mode_mostly_changes": ["O13–H35", "Ge10–H35", "O14–H36", "O13–H36"], "free_energy_at_25_C_kJ_per_mol": {"ωB97M-V": 111.6, "PBE0-D3(BJ)": 106.3, "r²SCAN-D4": 94.8, "LC-ωPBE-D3(BJ)": 124.0, "ωB97M-V in C-PCM": 118.0}, "energy_without_thermal_terms_by_ωB97M-V_kJ_per_mol": 88.0, "centre": "Si8", "centre's_charge": 0.65, "centre's_neighbours": [{"atoms": "Si8–Ge10", "group": "GeH₂(Si), which leaves", "length_ang": 4.133, "bond_order": 0, "charge": -0.24}, {"atoms": "Si8–Si7", "group": "SiH₂(Si)", "length_ang": 2.361, "bond_order": 0.97, "charge": 0.21, "angle_from_the_leaving_atom": 81}, {"atoms": "Si8–Si9", "group": "SiH₂(Si)", "length_ang": 2.357, "bond_order": 0.96, "charge": 0.18, "angle_from_the_leaving_atom": 96}, {"atoms": "Si8–O13", "group": "OH₂", "length_ang": 1.702, "bond_order": 0.68, "charge": -0.8, "hydrogen_bonds_accepted": 0, "angle_from_the_leaving_atom": 42}, {"atoms": "Si8–H26", "group": "H", "length_ang": 1.489, "bond_order": 0.93, "charge": -0.12, "angle_from_the_leaving_atom": 145}], "other_changing_bonds": [{"atoms": "Ge10–H35", "length_ang": 1.923, "bond_order": 0.44}, {"atoms": "O13–H35", "length_ang": 1.164, "bond_order": 0.46}, {"atoms": "O13–H36", "length_ang": 1.13, "bond_order": 0.5}, {"atoms": "O14–H36", "length_ang": 1.305, "bond_order": 0.33}], "other_imaginary_modes_counted_as_real_per_cm": ["54i"]}, {"point": "the products' complex", "molecules": "GeSi₉H₁₈O + 3 H₂O", "free_energy_at_25_C_kJ_per_mol": {"ωB97M-V": -7.1, "PBE0-D3(BJ)": 9.0, "r²SCAN-D4": -1.9, "LC-ωPBE-D3(BJ)": 0.8, "ωB97M-V in C-PCM": 2.0}, "energy_without_thermal_terms_by_ωB97M-V_kJ_per_mol": -47.3, "centre": "Si8", "centre's_charge": 0.69, "centre's_neighbours": [{"atoms": "Si8–Ge10", "group": "GeH₃(Si), which leaves", "length_ang": 4.609, "bond_order": 0, "charge": 0.24}, {"atoms": "Si8–Si7", "group": "SiH₂(Si)", "length_ang": 2.357, "bond_order": 0.96, "charge": 0.18}, {"atoms": "Si8–Si9", "group": "SiH₂(Si)", "length_ang": 2.355, "bond_order": 0.97, "charge": 0.2}, {"atoms": "Si8–O13", "group": "OH", "length_ang": 1.671, "bond_order": 0.76, "charge": -0.89, "hydrogen_bonds_accepted": 1}, {"atoms": "Si8–H26", "group": "H", "length_ang": 1.496, "bond_order": 0.9, "charge": -0.15}]}], "barrier": {"at_25_C_kJ_per_mol": {"ωB97M-V": 115.8, "PBE0-D3(BJ)": 124.9, "r²SCAN-D4": 119.5, "LC-ωPBE-D3(BJ)": 140.6, "ωB97M-V in C-PCM": 132.4}, "range_over_the_methods_kJ_per_mol": 24.8, "that_range_as_percent_of_ωB97M-V's_barrier": 21, "by_ωB97M-V_it_runs": "from the separate reactants to held point 1", "its_parts_by_ωB97M-V_kJ_per_mol": {"energy_in_a_vacuum": 203.1, "the_continuum": -124.4, "zero_point_energy": -2.8, "thermal_enthalpy": 2.8, "minus_T_times_entropy": 37.1}}, "rates": [{"celsius": 25, "barrier_by_ωB97M-V_kJ_per_mol": 115.8, "log10_of_the_rate_per_second_in_pure_water": {"ωB97M-V": -7.5, "PBE0-D3(BJ)": -9.1, "r²SCAN-D4": -8.1, "LC-ωPBE-D3(BJ)": -11.8, "ωB97M-V in C-PCM": -10.4}}, {"celsius": 80, "barrier_by_ωB97M-V_kJ_per_mol": 123.9, "log10_of_the_rate_per_second_in_pure_water": {"ωB97M-V": -5.5, "PBE0-D3(BJ)": -6.8, "r²SCAN-D4": -6.0, "LC-ωPBE-D3(BJ)": -9.1, "ωB97M-V in C-PCM": -7.9}}, {"celsius": 160, "barrier_by_ωB97M-V_kJ_per_mol": 135.7, "log10_of_the_rate_per_second_in_pure_water": {"ωB97M-V": -3.4, "PBE0-D3(BJ)": -4.5, "r²SCAN-D4": -3.9, "LC-ωPBE-D3(BJ)": -6.4, "ωB97M-V in C-PCM": -5.4}}], "another_path": {"mechanism": "direct: no adduct of the new group was found to lie on the path", "points": ["the reactants' complex", {"point": "held point 2", "what": "No lower saddle was found for this part, in which Si8–O13 forms, Si8–Ge10 breaks and H36 moves from O13 to O14. In its place this is the structure relaxed with Si8–Ge10 held apart, from which DFT falls to the bonded side when it's let go.", "force_left_on_that_bond_eV_per_ang": 0.09, "free_energy_at_25_C_kJ_per_mol": {"ωB97M-V": 127.4, "PBE0-D3(BJ)": 134.9, "r²SCAN-D4": 126.8, "LC-ωPBE-D3(BJ)": 151.9, "ωB97M-V in C-PCM": 145.7}, "energy_without_thermal_terms_by_ωB97M-V_kJ_per_mol": 81.8, "centre": "Si8", "centre's_charge": 0.67, "centre's_neighbours": [{"atoms": "Si8–Ge10", "group": "GeH₂(Si), which leaves", "length_ang": 4.307, "bond_order": 0, "charge": -0.45}, {"atoms": "Si8–Si7", "group": "SiH₂(Si)", "length_ang": 2.353, "bond_order": 0.97, "charge": 0.2, "angle_from_the_leaving_atom": 67}, {"atoms": "Si8–Si9", "group": "SiH₂(Si)", "length_ang": 2.355, "bond_order": 0.97, "charge": 0.19, "angle_from_the_leaving_atom": 67}, {"atoms": "Si8–O13", "group": "OH", "length_ang": 1.697, "bond_order": 0.69, "charge": -0.85, "hydrogen_bonds_accepted": 1, "angle_from_the_leaving_atom": 159}, {"atoms": "Si8–H26", "group": "H", "length_ang": 1.492, "bond_order": 0.91, "charge": -0.14, "angle_from_the_leaving_atom": 93}]}, "intermediate 2", "saddle 2", "the products' complex"], "barrier_at_25_C_kJ_per_mol": {"ωB97M-V": 127.4, "PBE0-D3(BJ)": 134.9, "r²SCAN-D4": 126.8, "LC-ωPBE-D3(BJ)": 151.9, "ωB97M-V in C-PCM": 145.7}}, "net_reaction": {"about": "That bond's reaction with the neutral reagent, between separate molecules in the continuum with no explicit water, each at 1 mol/L but for water, which is pure. Against eight measured equilibria, ωB97M-V's net reactions are 28 kJ/mol (109%) too favourable for the four in which HF replaces a borate's OH, and 6 (47%) off on average for the rest.", "smiles": "O + [SiH2]1[SiH]2[SiH2][SiH]3[SiH2][SiH]1[SiH2][SiH]([SiH2]2)[GeH2]3 >> O[SiH]1[SiH2][SiH]2[SiH2][SiH]([GeH3])[SiH2][SiH]([SiH2]1)[SiH2]2", "free_energy_at_25_C_kJ_per_mol": {"ωB97M-V": -10.4, "PBE0-D3(BJ)": 3.9, "r²SCAN-D4": -9.1, "LC-ωPBE-D3(BJ)": 1.2, "ωB97M-V in C-PCM": -13.1}, "energy_without_thermal_terms_by_ωB97M-V_kJ_per_mol": -27.6}, "other_saddles_or_held_points": {"about": "These are the structures' own B3LYP-D4 energies, with no thermal terms, above the reactants' complex. None is on the paths above.", "list": [{"between": ["intermediate 2", "an intermediate with the bond broken and a new group on the centre"], "is_a_saddle": true, "energy_kJ_per_mol": 107.4, "changing_bonds_ang": ["O–H 1.15", "O–H 1.27"]}, {"between": ["the reactants' complex", "an intermediate with the bond broken and a new group on the centre"], "is_a_saddle": true, "energy_kJ_per_mol": 111.5, "changing_bonds_ang": ["Si–Ge 2.78"]}, {"between": ["the reactants' complex", "an adduct"], "is_a_saddle": true, "energy_kJ_per_mol": 111.6, "changing_bonds_ang": ["Si–Ge 2.78"]}]}, "starts_in_the_search": 9766, "doubts": ["Some of these results are doubtful; see the notes after them."], "series": ["MH–M′ in a ten-atom cage, as on a (111) face, in which what changes is the elements", "SiH–Ge at a corner of a ten-atom cage cut from silicon and capped with H, as on a (111) face, with Si elsewhere with each etchant"], "notes_on_the_results": {"doubts": ["The highest point of the climb is held point 1, and no saddle, so the barrier is only a rough one."]}, "run_times": ["search by a learned potential (OrbMol-v2) plus a model of solvation (38 atoms): 1,109 s on 32 vCPUs (AMD EPYC).", "convergence of saddles, with the descents to their ends, by B3LYP-D4 in C-PCM water, in PySCF, 8 runs (38 atoms): 1,880 to 3,620 s each on 16 vCPUs (AMD EPYC, Intel Xeon).", "relaxation of the lowest candidates by B3LYP-D4 in C-PCM water, in PySCF, 6 runs (26 to 38 atoms): 74 to 1,622 s each on 16 vCPUs (AMD EPYC, Intel Xeon).", "vibrations by B3LYP-D4 in C-PCM water, in PySCF, 18 runs (26 to 38 atoms): 820 to 2,009 s each on 32 vCPUs (AMD EPYC, Intel Xeon).", "def2-TZVPD single points in PySCF, in four functionals in SMD water, and in ωB97M-V also in C-PCM and a vacuum, 10 runs (38 atoms): 611 to 1,159 s each on 16 vCPUs (AMD EPYC, Intel Xeon).", "search by a learned potential (OrbMol-v2) plus a model of solvation, 3 runs (12 to 29 atoms): 41 to 287 s each on 16 vCPUs (AMD EPYC).", "relaxation of the lowest candidates by B3LYP-D4 in C-PCM water, in PySCF, 2 runs (3 to 12 atoms): 17 to 133 s each on 4 vCPUs (AMD EPYC).", "vibrations by B3LYP-D4 in C-PCM water, in PySCF, 2 runs (3 to 12 atoms): 7 to 235 s each on 4 vCPUs (AMD EPYC, Intel Xeon).", "search by a learned potential (OrbMol-v2) plus a model of solvation (3 atoms): 10 s on 4 vCPUs (AMD EPYC).", "def2-TZVPD single points in PySCF, in four functionals in SMD water, and in ωB97M-V also in C-PCM and a vacuum, 2 runs (26 to 29 atoms): 373 to 489 s each on 8 vCPUs (AMD EPYC).", "def2-TZVPD single points in PySCF, in four functionals in SMD water, and in ωB97M-V also in C-PCM and a vacuum, 2 runs (3 to 12 atoms): 18 to 81 s each on 4 vCPUs (AMD EPYC)."]}